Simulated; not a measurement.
{"defect": "a dangling bond on Ge, backed by three O", "passivant": "OH", "place": "3.6 Å into the amorphous GeO₂ from interface 2, Ge(001) under GeO₂", "stack": "GeO₂ on Ge(001)", "series": ["one dangling bond's passivants (at H104, a dangling bond on Ge, backed by three O) in a stack of GeO₂ on Ge(001), by the passivant", "OH on the dangling bonds in a stack of GeO₂ on Ge(001)"], "model": "The clean cell has 193 atoms and is 11.4 × 11.4 Å in the plane. It repeats 18 Å of Ge and 11 Å of amorphous GeO₂, with no vacuum. In the plane the Ge has r²SCAN's lattice constant (a = 5.677 Å). The film is one small, fully bonded network of about 3.6 g/cm³, which stands in for the glass. The channel's atoms with one, two and three bonds to O number 4, 4 and 0 at interface 1, and 1, 4 and 3 at interface 2. The cell is one of 48 networks that were annealed by switching bonds under a model of springs, with six H atoms on chosen sorts of site. The learned potential PET-MAD relaxed the lowest, and r²SCAN chose among eight for a low energy, a clean gap, a small field in the channel and a usual density. The cell was aged until 47 anneals and pushes with PET-MAD proposed nothing that r²SCAN put 0.01 eV lower. r²SCAN then relaxed its atoms and its period. A real interface has many local structures, and this is only one.", "method": "Plane-wave PAW DFT in our DFT code, with waves that fade out about a cutoff of 510 eV and end at 561, the one k-point (¼, ¼, ¼) and 0.01 eV of Gaussian smearing. The meta-GGA r²SCAN and the screened hybrid HSE06 each relaxed all the atoms, at a fixed lattice. The learned potential PET-MAD, which knows no charge, relaxed 11 starts of the bare defect and 50 with the passivant, and proposed their forms. Rough neutral single points, and then the relaxed states' orbitals, suggested which charges could be stable with the Fermi level between about -1.6 and 1.9 eV on HSE06's scale below. No charge past ±4 was tried, nor past ±2 in a cell that differs from the clean one only by an O atom or an added H. r²SCAN relaxed the likeliest forms, and any that were built by rule, with the charge +1, 0 or −1 when bare and 0 with the passivant. In each charge that the passivated one held, it also relaxed any new form among the lowest two that another learned potential found from those forms and 32 or more distortions. For the passivated defect that search had two rounds, whose starts and forms are counted together, repeats included. The second had more and other distortions, and handed up to twice as many forms to r²SCAN. HSE06 relaxed the lowest of them, and further starts. Each charge's lowest state was then solved again with a free spin and a search for lower electronic states. A charge counts only if it stays at the defect, and its periodic images are removed by this study's own solution of Komsa and Pasquarello's model for layered dielectrics. The single points are only of the charges that HSE06 holds. So small a cell can't show a shallow level. A layer's band edges are calculated apart, in the same functional on a k-mesh, and lined up by the potential at its inner atoms. They are the bulk material's, and lack a thin layer's confinement, though a monolayer's are those of the lone sheet. A crystal's have r²SCAN's shift from spin–orbit coupling, which nothing else has, and a glass's lie in the tails of its bands. No energy has vibrations or temperature.", "known_errors": "Against 10 measured activation energies of H₂'s reaction with dangling bonds and of the H's loss, with zero-point terms, HSE06 was 0.35 eV off on average (16% of their size). That missed our marks, but beat predicting no change between like cases. The others' mean misses were: HISS 0.36 eV (17%), r²SCAN 0.39 eV (18%). At the Si and Ge of a channel, its barriers counted from H₂ in the gas were on average 0.33 eV too low (21%), and its energies to free an H atom 0.48 eV too high (18%). Some of the measured barriers count from H₂ dissolved in the oxide, which could move that first error by 0.1 eV (6%) either way. Those are all in Si, SiGe, SiC or SiO₂, and no other material's, passivant's or step's energy was checked. r²SCAN's anharmonic X–H stretches were on average 2.6% from 12 measured ones, some of them on free surfaces. That failed our check, as it did no better between like cases than predicting no change. Against 10 measured levels of dangling bonds at Si and SiC under SiO₂, HSE06 was 0.58 eV off on average (28% of the gap). That failed our check, as it did no better between like cases than predicting no change. On Si its +1/0 levels were on average 0.31 eV too low (28%), and its 0/−1 levels 0.13 eV too high (12%). On SiC those of a C adatom over a second-layer C, which may not be the measured centre, were 2.01 eV too high (62%). Against 46 measured levels of main-group defects in bulk crystals, placed in the middle of such stacks' channels, HSE06 gave a value for 43, and was 0.13 eV off on average (7% of the gap). That missed our marks, but beat predicting no change between like cases. Against 24 measured levels of transition metals placed likewise, HSE06 was 0.18 eV off on average (13% of the gap). That passed our check. Against 9 measured levels in insulators, which are less surely assigned, HSE06 gave a value for 7, and was 0.54 eV off on average (8% of the insulator's calculated gap), mostly too low. That missed our marks, but beat predicting no change between like cases. Against 36 measured valence offsets at insulators, HSE06 was 0.73 eV off on average (36% of their size), mostly too low. That missed our marks, but beat predicting no change between like cases. HSE06's isotropic hyperfine couplings were a median of 22% from 9 measured ones. That missed our marks, but beat predicting no change between like cases. This stack's HSE06 barrier for holes from Ge into amorphous GeO₂, as a mean over its interfaces, is 0.64 eV (16%) under the median of 3 laboratories' measurements, which span 0.9 eV. A 4×4 k-mesh moved r²SCAN's formation energies of seven defects by up to 0.03 eV (about 1%) in a stack on Si that is 12 Å wide, and a Si vacancy's by 0.18 eV (about 5%) in one of 11 Å. The search for forms had one round unless the method says two, and it can miss a lower one, above all in a glass. After one round, a harder search put some charge over 0.1 eV lower in r²SCAN in 18 of 70 random defects, by 0.55 eV on average (19% of those formation energies) and up to 1.3. After two, a third round did so in 8 of 50 others, by 0.47 eV on average (23% of those formation energies) and up to 1.0. A state with fewer than two unpaired electrons had our DFT code's light search for lower electronic states, and its standard one lowered none of 180 such states. In 139 defects, VASP's r²SCAN levels on the same structures differed by 0.02 eV on average (0.8% of the first layer's HSE06 gap). In 73 cases drawn at random, a wider search from another seed found a passivated form over 0.1 eV lower in r²SCAN for 21, by up to 3.44 eV (74% of its binding energy). In 69 cases, VASP's r²SCAN binding energy on the same structures differed by 0.03 eV on average (0.5%).", "notes": ["The stack was built round an H atom at this site, so a larger passivant may have less room than one that was there as the insulator grew.", "In each charge the search preferred forms in which the passivant stays as a cap on that atom. One with other bonds can be lower.", "Bare: In r²SCAN charge 0 lies 0.48 eV lower, by its relaxation alone, once the defect has moved to a site nearby, which isn't counted here.", "Bare: The defect may have further levels in its own layer's wider gap, since a charge whose orbital lies in the bands of Ge can't be kept on it here.", "With the passivant: No other charge was run, as no form had an orbital at the defect that could take one in that range. This cell can't show a shallow level.", "With the passivant: The defect may have further levels in its own layer's wider gap, since a charge whose orbital lies in the bands of Ge can't be kept on it here.", "Bare: In a separate study of the same states, a cell of twice the area moved HSE06's level +1/0 by +0.18 eV (27% of the gap). So the levels aren't converged to better than that."], "conventions": "Edges, levels and orbitals count from each functional's own valence edge of Ge, where that layer comes nearest to the bare defect. A built-in field makes that edge vary with depth, which moves any energy that changes the charge. A binding energy is what it takes to remove the passivant, and a reaction energy is negative where passivation gives energy off. An energy at an edge or at mid-gap has the Fermi level there in Ge, and each defect in its lowest held charge. Atoms keep their numbers in the clean stack, added ones follow those, and z runs across the layers. Each near atom is at its periodic image nearest the defect, so a bond may cross the cell's edge. An IAO charge is an atom's charge in our DFT code's intrinsic atomic orbitals.", "band_edges_eV": {"HSE06": {"Ge": {"valence": 0.0, "conduction": 0.67}, "amorphous GeO₂": {"valence": -3.28, "conduction": 1.91}}, "HISS": {"Ge": {"valence": 0.0, "conduction": 0.93}, "amorphous GeO₂": {"valence": -3.77, "conduction": 2.52}}, "TASK": {"Ge": {"valence": 0.0, "conduction": 0.73}, "amorphous GeO₂": {"valence": -2.87, "conduction": 2.36}}, "r²SCAN": {"Ge": {"valence": 0.0, "conduction": 0.26}, "amorphous GeO₂": {"valence": -2.59, "conduction": 1.35}}, "G₀W₀ from HSE06, in the bulk crystal, on HSE06's scale, with no like correction to the defect's levels": {"known_error": "G₀W₀'s edges aren't shown to be better than the hybrids'.", "Ge": {"valence": -0.51, "conduction": 0.27}}}, "binding_energy_eV": {"against a free OH radical": {"with both in charge 0": {"HSE06": 4.29, "HISS": 4.47, "r²SCAN": 4.33}, "at the valence edge": {"HSE06": 4.26, "HISS": 4.34, "r²SCAN": 4.33}, "at mid-gap": {"HSE06": 4.29, "HISS": 4.47, "r²SCAN": 4.33}, "at the conduction edge": {"HSE06": 4.24, "HISS": 4.43, "r²SCAN": 4.33}}}, "reaction_energy_at_mid-gap_eV": {"exchanging atoms with O₂ molecules and H₂ molecules": {"HSE06": -3.9, "HISS": -4.24, "r²SCAN": -3.88}, "from H₂O, giving off 1/2 H₂": {"HSE06": -1.29, "HISS": -1.48, "r²SCAN": -1.39}}, "effect on the gap of Ge": {"bare, it has a deep level in the gap; with the passivant, it is neutral across the gap": ["HSE06", "HISS"], "bare, it is neutral across the gap; with the passivant, it is neutral across the gap": ["r²SCAN"]}, "lowest_held_charges_as_the_Fermi_level_rises_through_that_gap": {"bare": {"HSE06": ["+1", "0", "−1"], "HISS": ["+1", "0", "−1"], "TASK": ["0", "−1"], "r²SCAN": ["0"]}, "passivated": {"HSE06": ["0"], "HISS": ["0"], "r²SCAN": ["0"]}}, "charge_transition_levels_eV": {"bare": {"0/−1": {"HSE06": 0.61, "HISS": 0.89, "TASK": 0.47, "r²SCAN": 0.34}}, "passivated": "No deep level was found."}, "agreement_of_the_functionals": {"spread_of_the_binding_energy_at_mid-gap": "0.18 eV, or 4% of HSE06's binding energy", "all_give_the_reaction_with_the_elements_one_sign": true, "all_give_one_effect_on_the_gap": false}, "bare_at_mid-gap_in_HSE06": [{"charge": "0", "net_spin_moment_mu_B": 1, "atoms": [{"atom": "Ge103", "bonds_angstrom": {"O177": 1.748, "O152": 1.766, "O142": 1.787}, "bond_angles_degrees": [100.3, 104.2, 108.4], "iao_charge": 1.24, "iao_charge_in_the_clean_stack": 1.39}], "largest_move_of_a_host_atom_angstrom": {"within 5 Å": 0.06, "beyond": 0.04}, "hirshfeld_spins": {"Ge103": 0.56, "O177": 0.12, "O152": 0.12, "O142": 0.12}, "hyperfine_couplings_MHz": [{"atom": "Ge103", "isotope": "Ge-73", "isotropic": -560.3, "principal_values": [-604.4, -538.3, -538.2]}, {"atom": "O177", "isotope": "O-17", "isotropic": -42.4, "principal_values": [-87.7, -20.4, -18.9]}, {"atom": "O152", "isotope": "O-17", "isotropic": -35.2, "principal_values": [-79.9, -13.6, -12.3]}, {"atom": "O142", "isotope": "O-17", "isotropic": -27.5, "principal_values": [-71.5, -6.0, -4.9]}], "localised_orbitals": [{"eV": -1.38, "spin": "up", "filling": 1.0, "share_on_the_near_atoms": 0.79, "largest_shares": {"Ge103": 0.41, "O177": 0.11, "O152": 0.11, "O142": 0.1}}, {"eV": 1.16, "spin": "down", "filling": 0.0, "share_on_the_near_atoms": 0.74, "largest_shares": {"Ge103": 0.4, "O177": 0.09, "O152": 0.09, "O142": 0.09}}], "included_correction_for_periodic_images_eV": 0.0}], "passivated_in_HSE06": [{"charge": "0", "net_spin_moment_mu_B": 0, "atoms": [{"atom": "O194", "bonds_angstrom": {"H195": 0.969, "Ge103": 1.727}, "bond_angles_degrees": [123.3], "iao_charge": -0.82}, {"atom": "H195", "bonds_angstrom": {"O194": 0.969}, "iao_charge": 0.4}, {"atom": "Ge103", "bonds_angstrom": {"O177": 1.721, "O194": 1.727, "O152": 1.743, "O142": 1.756}, "bond_angles_degrees": [101.5, 105.1, 106.8, 110.7, 115.4, 117.0], "iao_charge": 1.67, "iao_charge_in_the_clean_stack": 1.39}], "new_bonds_angstrom": {"Ge103–O194": 1.73, "O194–H195": 0.97}, "largest_move_of_a_host_atom_angstrom": {"within 5 Å": 0.46, "beyond": 0.14}, "included_correction_for_periodic_images_eV": 0.0, "near_atoms_angstrom": {"O194": [-0.09, 0.44, -0.16], "H195": [0.18, 0.8, 0.7], "Ge103": [-0.09, -1.24, -0.54], "O177": [0.57, -2.31, 0.64], "O152": [0.71, -1.25, -2.09], "O142": [-1.72, -1.82, -0.81], "O149": [0.72, 2.16, 1.69], "Ge114": [1.66, 0.12, -2.61], "Ge108": [-3.08, -0.73, -0.62], "O157": [-2.82, 0.73, -1.49], "O138": [0.98, 1.71, -2.7], "O159": [-3.18, -0.25, 1.05], "O189": [3.06, 0.15, -1.58], "O160": [-1.06, 0.79, 3.37], "Ge130": [1.84, -2.7, 1.73], "O140": [2.6, 2.66, -0.3], "Ge116": [1.52, 3.44, 0.79], "Ge100": [-0.35, 2.37, 3.08], "O153": [0.29, 4.34, -0.07], "O176": [-1.59, 3.46, 2.5], "O191": [-0.97, -4.62, 0.78]}}], "hydrogen's_vibrations_in_r²SCAN": {"charge": "0", "stretches_with_only_that_bond's_atoms_moving_per_cm": [{"bond": "O194–H195", "length_angstrom": 0.972, "with_H": {"harmonic": 3574, "anharmonic_fundamental": 3338}, "with_D": {"harmonic": 2602, "anharmonic_fundamental": 2477}}]}, "higher_forms_with_the_passivant": {"charge 0": {"r²SCAN": [{"eV_higher": 0.03, "net_spin_moment_mu_B": 0, "new_bonds_angstrom": {"Ge103–O194": 1.72, "O194–H195": 0.97}}]}}, "run_times": ["r²SCAN relaxation in our DFT code, 9 runs (192 to 193 atoms): 119 to 843 s each on 16 vCPUs (AMD EPYC, Intel Xeon).", "search of the defect's forms with the learned potential PET-MAD, 3 runs (192 to 194 atoms): 371 to 388 s each on 16 vCPUs (AMD EPYC).", "r²SCAN single point with a search for lower states in our DFT code, 4 runs (192 to 193 atoms): 159 to 1,080 s each on 16 vCPUs (AMD EPYC, Intel Xeon).", "r²SCAN rough single points on the proposed forms in our DFT code, 5 runs (192 to 194 atoms): 50 to 181 s each on 16 vCPUs (AMD EPYC, AMD EPYC 9755, Intel Xeon).", "HSE06 relaxation in our DFT code (193 atoms): 317 s on 32 vCPUs (AMD EPYC).", "HSE06 single point with a search for lower states in our DFT code, 4 runs (192 to 193 atoms): 40 to 102 s each on one H200.", "HSE06 relaxation in our DFT code, 3 runs (192 atoms): 18 to 28 s each on one H200.", "HISS single point with a search for lower states in our DFT code, 4 runs (192 to 193 atoms): 60 to 116 s each on one H200.", "TASK single point with a search for lower states in our DFT code, 4 runs (192 to 193 atoms): 150 to 849 s each on 16 vCPUs (AMD EPYC).", "r²SCAN relaxation in our DFT code, 7 runs (194 atoms): 13 to 15 s each on one H100.", "relaxations with a learned potential, and not DFT, 2 runs (194 atoms): 6 to 9 s each on one shared H100.", "r²SCAN single point with a search for lower states in our DFT code (194 atoms): 13 s on one H100.", "HSE06 relaxation in our DFT code (194 atoms): 20 s on one H100.", "HSE06 single point with a search for lower states in our DFT code (194 atoms): 43 s on one H100.", "HISS single point with a search for lower states in our DFT code (194 atoms): 59 s on one H100.", "r²SCAN displacements of hydrogen in our DFT code (194 atoms): 617 s on 16 vCPUs (AMD EPYC 9755)."]}